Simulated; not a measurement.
{"series": "The ions of MnOₙF, in the gas", "what_changes": "the number of O ligands, n", "about": "These values are gathered from the members' own records, and the series may have further members that aren't given here. A pair of members is compared in the methods that have both. The methods disagree on it if two put it in opposite orders, each by more than any stated margin, and it's otherwise too close to tell if one is within that margin. Signs are counted likewise. A percentage is null where the mean size is within the margin. Agreement between methods doesn't show that they're right.", "quantities": [{"quantity": "the vertical ionisation energy, in eV", "methods_and_checks": ["Single points in PySCF, in a triple-zeta basis with diffuse functions (quadruple zeta for CCSD(T)), on ωB97X-D3(BJ) structures, with a shared spin–orbit shift and, unless the value is vertical, zero-point energy. A member may never have been made. The check that follows covers only the members that are marked as within it. On 24 measured vertical ionisation energies of transition metals' compounds (d⁰ and d¹⁰ halides and oxides, metallocenes and two carbonyls), ωB97M-V is off by a mean of 0.22 eV (2.3%), which passes the limit of 5% that was set beforehand, as do its trends."], "members": [{"member": "MnF", "ωB97M-V": 8.04, "PBE0-D3(BJ)": 8.19, "r²SCAN-D4": 8.28, "B2GP-PLYP-D3(BJ)": 8.1, "CCSD(T)": 8.16}, {"member": "MnOF", "note": "In ωB97M-V, MnOF⁺ at the neutral's structure is a mixture of spins (⟨S²⟩ is 5.14, against 3.75 for a pure quartet), and no energy is corrected for that. In ωB97M-V, MnOF is a mixture of spins (⟨S²⟩ is 6.76, against 6.00 for a pure quintet), and no energy is corrected for that.", "ωB97M-V": 10.65, "PBE0-D3(BJ)": 10.55, "r²SCAN-D4": 10.31, "B2GP-PLYP-D3(BJ)": 10.83, "CCSD(T)": 10.73}, {"member": "MnO2F", "note": "The methods disagree on the spin of MnO2F: the singlet is lower in B2GP-PLYP-D3(BJ), by up to 0.84 eV. The relaxed MnO2F is taken as the triplet in every method. The double hybrid lies 1.11 eV outside the other functionals' range for this value. Either side may be wrong, as where one determinant describes a species badly. Its own record has more doubts.", "ωB97M-V": 11.79, "PBE0-D3(BJ)": 11.74, "r²SCAN-D4": 11.47, "B2GP-PLYP-D3(BJ)": 12.9, "CCSD(T)": 12.0}], "agreement": {"margin": 0.05, "all methods": {"on_each_member's_sign": {"agree": 3, "disagree": 0}, "on_each_pair's_order": {"agree": 3, "disagree": 0}}, "PBE0-D3(BJ) against ωB97M-V": {"on_each_member's_sign": {"agree": 3, "disagree": 0}, "on_each_pair's_order": {"agree": 3, "disagree": 0}, "mean_difference": 0.0, "mean_absolute_difference_as_percent_of_the_mean_size": 1.0, "mean_absolute_difference_in_changes_between_members_as_percent_of_their_mean_size": 6.7}, "r²SCAN-D4 against ωB97M-V": {"on_each_member's_sign": {"agree": 3, "disagree": 0}, "on_each_pair's_order": {"agree": 3, "disagree": 0}, "mean_difference": -0.14, "mean_absolute_difference_as_percent_of_the_mean_size": 3.0, "mean_absolute_difference_in_changes_between_members_as_percent_of_their_mean_size": 15.5}, "B2GP-PLYP-D3(BJ) against ωB97M-V": {"on_each_member's_sign": {"agree": 3, "disagree": 0}, "on_each_pair's_order": {"agree": 3, "disagree": 0}, "mean_difference": 0.45, "mean_absolute_difference_as_percent_of_the_mean_size": 4.4, "mean_absolute_difference_in_changes_between_members_as_percent_of_their_mean_size": 28.0}, "CCSD(T) against ωB97M-V": {"on_each_member's_sign": {"agree": 3, "disagree": 0}, "on_each_pair's_order": {"agree": 3, "disagree": 0}, "mean_difference": 0.137, "mean_absolute_difference_as_percent_of_the_mean_size": 1.3, "mean_absolute_difference_in_changes_between_members_as_percent_of_their_mean_size": 3.5}}}, {"quantity": "the adiabatic ionisation energy, in eV", "methods_and_checks": ["Single points in PySCF, in a triple-zeta basis with diffuse functions (quadruple zeta for CCSD(T)), on ωB97X-D3(BJ) structures, with a shared spin–orbit shift and, unless the value is vertical, zero-point energy. A member may never have been made. Each ion has the lowest form that any start reached. Other isomers weren't searched for, and may lie lower. The check that follows covers only the members that are marked as within it. On 23 measured adiabatic ionisation energies of transition metals' compounds (small oxides, carbonyls, Cp compounds and three monofluorides), ωB97M-V is off by a mean of 0.22 eV (2.9%), which passes the limit of 5% that was set beforehand, as do its trends."], "members": [{"member": "MnF", "ωB97M-V": 7.92, "PBE0-D3(BJ)": 8.06, "r²SCAN-D4": 8.13, "B2GP-PLYP-D3(BJ)": 8.0, "CCSD(T)": 8.05}, {"member": "MnOF", "note": "In ωB97M-V, MnOF is a mixture of spins (⟨S²⟩ is 6.76, against 6.00 for a pure quintet), and no energy is corrected for that. In ωB97M-V, MnOF⁺ is a mixture of spins (⟨S²⟩ is 4.52, against 3.75 for a pure quartet), and no energy is corrected for that.", "ωB97M-V": 10.39, "PBE0-D3(BJ)": 10.33, "r²SCAN-D4": 9.91, "B2GP-PLYP-D3(BJ)": 10.69, "CCSD(T)": 10.34}, {"member": "MnO2F", "note": "MnO2F⁺ has 1 new O–O contact at a bonding distance (1.21 Å). So this value isn't comparable with an intact ion's. The methods disagree on the spin of MnO2F: the singlet is lower in B2GP-PLYP-D3(BJ), by up to 0.84 eV. The relaxed MnO2F is taken as the triplet in every method. ωB97M-V is 1.20 eV from CCSD(T) for this value, so the main value is unsure. Its own record has more doubts.", "ωB97M-V": 9.3, "PBE0-D3(BJ)": 9.41, "r²SCAN-D4": 10.76, "B2GP-PLYP-D3(BJ)": 10.14, "CCSD(T)": 10.5}], "agreement": {"margin": 0.05, "all methods": {"on_each_member's_sign": {"agree": 3, "disagree": 0}, "on_each_pair's_order": {"agree": 2, "disagree": 1}}, "PBE0-D3(BJ) against ωB97M-V": {"on_each_member's_sign": {"agree": 3, "disagree": 0}, "on_each_pair's_order": {"agree": 3, "disagree": 0}, "mean_difference": 0.0633, "mean_absolute_difference_as_percent_of_the_mean_size": 1.1, "mean_absolute_difference_in_changes_between_members_as_percent_of_their_mean_size": 8.1}, "r²SCAN-D4 against ωB97M-V": {"on_each_member's_sign": {"agree": 3, "disagree": 0}, "on_each_pair's_order": {"agree": 2, "disagree": 1}, "mean_difference": 0.397, "mean_absolute_difference_as_percent_of_the_mean_size": 7.8, "mean_absolute_difference_in_changes_between_members_as_percent_of_their_mean_size": 78.5}, "B2GP-PLYP-D3(BJ) against ωB97M-V": {"on_each_member's_sign": {"agree": 3, "disagree": 0}, "on_each_pair's_order": {"agree": 3, "disagree": 0}, "mean_difference": 0.407, "mean_absolute_difference_as_percent_of_the_mean_size": 4.4, "mean_absolute_difference_in_changes_between_members_as_percent_of_their_mean_size": 30.8}, "CCSD(T) against ωB97M-V": {"on_each_member's_sign": {"agree": 3, "disagree": 0}, "on_each_pair's_order": {"agree": 2, "disagree": 1}, "mean_difference": 0.427, "mean_absolute_difference_as_percent_of_the_mean_size": 5.0, "mean_absolute_difference_in_changes_between_members_as_percent_of_their_mean_size": 50.6}}}, {"quantity": "the adiabatic electron affinity, in eV", "methods_and_checks": ["Single points in PySCF, in a triple-zeta basis with diffuse functions (quadruple zeta for CCSD(T)), on ωB97X-D3(BJ) structures, with a shared spin–orbit shift and, unless the value is vertical, zero-point energy. A member may never have been made. Each ion has the lowest form that any start reached. Other isomers weren't searched for, and may lie lower. The check that follows covers only the members that are marked as within it. On 36 measured adiabatic electron affinities of transition metals' compounds (mostly oxides and carbonyls, with only two halides), ωB97M-V is off by a mean of 0.20 eV (9.8%), which passes the limit of 12% that was set beforehand, as do its trends."], "members": [{"member": "MnF", "ωB97M-V": 1.33, "PBE0-D3(BJ)": 1.03, "r²SCAN-D4": 0.94, "B2GP-PLYP-D3(BJ)": 1.17, "CCSD(T)": 1.22}, {"member": "MnOF", "note": "In ωB97M-V, MnOF is a mixture of spins (⟨S²⟩ is 6.76, against 6.00 for a pure quintet), and no energy is corrected for that.", "ωB97M-V": 2.26, "PBE0-D3(BJ)": 2.24, "r²SCAN-D4": 2.34, "B2GP-PLYP-D3(BJ)": 2.51, "CCSD(T)": 2.42}, {"member": "MnO2F", "note": "The methods disagree on the spin of MnO2F: the singlet is lower in B2GP-PLYP-D3(BJ), by up to 0.84 eV. The relaxed MnO2F is taken as the triplet in every method. The methods disagree on the spin of MnO2F⁻: the doublet is lower in B2GP-PLYP-D3(BJ), by up to 0.70 eV. The relaxed MnO2F⁻ is taken as the quartet in every method. Its own record has more doubts.", "ωB97M-V": 3.48, "PBE0-D3(BJ)": 3.34, "r²SCAN-D4": 2.87, "CCSD(T)": 3.03}]}, {"quantity": "the peak of the total cross section for ionisation by electrons, in Å²", "methods_and_checks": ["The binary-encounter-Bethe (BEB) model, on PySCF's Hartree–Fock orbitals with its threshold moved to DFT's ionisation energy, or on G₀W₀'s levels from ωB97X-D3(BJ). Both have core potentials beyond Ne. On 1 measured peak cross section of a transition metal's compound, BEB on Hartree–Fock's levels is off by 0.30 Å² (2.0%), but that is too few to judge."], "members": [{"member": "MnF", "BEB on Hartree–Fock's levels": 4.42, "BEB on G₀W₀'s levels": 5.14}, {"member": "MnOF", "note": "In ωB97M-V, MnOF is a mixture of spins (⟨S²⟩ is 6.76, against 6.00 for a pure quintet), and no energy is corrected for that.", "BEB on Hartree–Fock's levels": 5.38, "BEB on G₀W₀'s levels": 6.39}, {"member": "MnO2F", "note": "The methods disagree on the spin of MnO2F: the singlet is lower in B2GP-PLYP-D3(BJ), by up to 0.84 eV. The relaxed MnO2F is taken as the triplet in every method. In the reference determinant of CCSD(T), MnO2F is a mixture of spins (⟨S²⟩ is 2.33, against 2.00 for a pure triplet), which makes CCSD(T) and B2GP-PLYP-D3(BJ) less sure.", "BEB on Hartree–Fock's levels": 6.06, "BEB on G₀W₀'s levels": 7.3}], "agreement": {"BEB on G₀W₀'s levels against BEB on Hartree–Fock's levels": {"on_each_member's_sign": {"agree": 3, "disagree": 0}, "on_each_pair's_order": {"agree": 3, "disagree": 0}, "mean_difference": 0.99, "mean_absolute_difference_as_percent_of_the_mean_size": 18.7, "mean_absolute_difference_in_changes_between_members_as_percent_of_their_mean_size": 31.7}}}, {"quantity": "the mean static electronic polarisability, in Å³", "methods_and_checks": ["ωB97M-V without its VV10 term, in PySCF, with all electrons in x2c-TZVPPall and diffuse functions. The polarisability is the electronic part alone, from the dipole in small static fields. The check that follows covers only the members that are marked as within it. On 16 measured polarisabilities (of hydrides, halides, three metallocenes and OsO4), ωB97M-V is off by a mean of 0.31 Å³ (3.6%), which passes the limit of 6% that was set beforehand, as do its trends."], "members": [{"member": "MnF", "ωB97M-V": 6.97}, {"member": "MnOF", "note": "In ωB97M-V, MnOF is a mixture of spins (⟨S²⟩ is 6.76, against 6.00 for a pure quintet), and no energy is corrected for that.", "ωB97M-V": 4.53}, {"member": "MnO2F", "note": "The methods disagree on the spin of MnO2F: the singlet is lower in B2GP-PLYP-D3(BJ), by up to 0.84 eV. The relaxed MnO2F is taken as the triplet in every method. In the reference determinant of CCSD(T), MnO2F is a mixture of spins (⟨S²⟩ is 2.33, against 2.00 for a pure triplet), which makes CCSD(T) and B2GP-PLYP-D3(BJ) less sure.", "ωB97M-V": 5.6}]}]}